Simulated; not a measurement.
{"formula": "AgPuO4", "space_group": "C2/m", "property": "electric field gradients and quadrupole couplings", "method": {"name": "r²SCAN+U (U = 1 eV on Pu)", "program": "dft", "known_error": "In our tests on 74 crystals, none a known magnet or with a U, 83 quadrupole couplings lay typically 10% from the measured ones, but small ones can be far off, and in four salts with nearly degenerate d orbitals Fe's Mössbauer splittings were mostly 1.6 to 3 times too large."}, "notes": ["The gradients are for atoms at rest. Vzz is the tensor's principal value of largest size. A coupling is the size of eQVzz/h, for the isotope's tabulated quadrupole moment Q (Stone, IAEA, INDC(NDS)-0833, 2021). A site's number counts its element's sites in the structure's order.", "Spin–orbit coupling is left out, which can move the gradients at and beside Pu. In our tests it moved some heavy elements' by next to nothing, and Bi's in Bi₂Se₃ by over half.", "The gradients are those of the magnetic state, whose order, uneven filling of the orbitals or slight distortion can give a site a gradient or an asymmetry that the structure's symmetry forbids. Where it makes a site's atoms differ, the largest is given. An NQR line leaves out the hyperfine field of that order, which would split it.", "The remaining notes are on the crystal's structure and ground state.", "r²SCAN+U can choose the wrong magnetic order, or give one to a crystal that really has none."], "caution": "Some of these results are doubtful; see the notes after them.", "structure": {"cell": {"a": 6.769, "b": 7.027, "c": 3.522, "beta": 91.5}, "sites": [["Ag", "2a", 0, 0, 0], ["Pu", "2d", 0, 0.5, 0.5], ["O", "4h", 0, 0.2385, 0.5], ["O", "4i", 0.3092, 0, 0.0044]], "relaxed_in": "r²SCAN+U (U = 1 eV on Pu)", "starting_structure": "a calculated one from the Alexandria database"}, "values": {"sites": {"Ag": {"Vzz_1e21_V_per_m2": 2.22, "asymmetry": 0.01}, "Pu": {"Vzz_1e21_V_per_m2": null}, "O1": {"Vzz_1e21_V_per_m2": 5.39, "asymmetry": 0.5, "Vzz_axis": "along b (towards a neighbouring Pu)", "isotope": "17O", "quadrupole_coupling_size_MHz": 3.34, "highest_NQR_line_MHz": 0.959}, "O2": {"Vzz_1e21_V_per_m2": -8.03, "asymmetry": 0.64, "Vzz_axis": "along b", "isotope": "17O", "quadrupole_coupling_size_MHz": 4.97, "highest_NQR_line_MHz": 1.39}}}, "ground_state": {"method": "r²SCAN+U", "program": "dft", "energy_above_hull_meV_per_atom": 138, "magnetic_order": "antiferromagnetic"}, "notes_on_the_results": {"notes": ["In 10²¹ V/m², Vzz comes out as −92.2 (asymmetry 0.80) at Pu. That isn't given as a value, since the f shell may be partly filled, and this calculation can't be relied on for which of its orbitals are filled.", "By Löwdin's projections, O1's p orbital along the axis of Vzz holds 1.45 electrons, and the two across it 1.57 each on average; O2's p orbital along the axis of Vzz holds 1.71 electrons, and the two across it 1.53 each on average. These counts move charge from anions to cations, so they compare only between sites with like neighbours, and to about 0.03 electron. In our tests an imbalance of under 0.2 electron followed the gradient poorly.", "At Ag, a coarser mesh of k-points may change the gradient by up to a quarter, or by 0.04 × 10²¹ V/m² where it is small.", "Where the asymmetry is near 1, Vzz's sign and axis say little.", "The remaining notes are on the crystal's structure and ground state.", "The ground state's moments on plutonium are the spins alone, without the orbital moments that spin–orbit coupling brings. The real moments on plutonium, and their order, may be quite different, or they may vanish.", "The electrons with a U may settle in several states, and this is the lowest that a search found in this cell. An order of f orbitals can distort a crystal far more here than it really does.", "The crystal comes out as a metal with its U, which suits insulators: a U favours moments, and an order of charges or orbitals that would open a gap can be missed.", "Spin–orbit coupling takes the ground state's density of states at the Fermi level from 0.16 to 0.19 per eV per atom."]}, "run_times": {"this_property": ["r²SCAN+U single point with electric field gradients, 2 runs (24 atoms, spin-polarised): 85 s (250 k-points) and 3.1 min (588 k-points) on 16 vCPUs (Intel Xeon).", "r²SCAN+U single point (24 atoms, 250 k-points, spin-polarised): 63 s on 16 vCPUs (AMD EPYC).", "Together these used 90 vCPU-minutes."]}}